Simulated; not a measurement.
{"formula": "CuHgCoF6", "space_group": "C2/c", "property": "relaxed structure and formation energy", "method": {"name": "r²SCAN+U (U = 2.3 eV on Co)", "program": "dft", "known_error": "On oxides and halides with a U in our tests, it missed measured formation enthalpies by 0.03 eV per atom and volumes by 1% on average. Its competing phases and elements may have used any of our builds. Put on one zero, their energies agreed within 0.13 meV per atom in nine of ten, but about one magnetic run in fifty ended in another state."}, "notes": ["A learned potential took the relaxation's first steps, and DFT finished it. No distortion of lower symmetry was looked for, except any that an order of spins or orbitals brings, so the crystal may be unstable against one.", "The values with spin–orbit coupling rest on a further run, with no atom moved and the spins started along c. All the others leave it out.", "The hull is built from a list of measured and predicted phases of these elements, in the same method. Most of those were relaxed by a learned potential and then loosely by DFT, which in a few left the potential's cell as it was.", "The energies of the metals with a U, and of O₂, F₂ and Cl₂, each have a shift that is fitted to measured formation enthalpies.", "In our tests on fluorides of Cr and Co, the method favoured the metal's higher valence by about 0.2 eV per metal atom, which bears on the energy above the hull.", "A label such as F1 counts that element's sites, in the structure's order.", "Our list of phases has no other structure of this formula, so none was compared.", "Its gap is called direct or indirect in the zone of the magnetic cell, which is twice as large as the crystal's primitive cell and folds its bands.", "r²SCAN+U can choose the wrong magnetic order, or give one to a crystal that really has none."], "caution": "Some of these results are doubtful; see the notes after them.", "structure": {"cell": {"a": 5.562, "b": 8.968, "c": 9.711, "beta": 91.2}, "sites": [["Cu", "4e", 0, 0.337, 0.25], ["Hg", "4a", 0, 0, 0], ["Co", "4e", 0, 0.6749, 0.25], ["F", "8f", 0.1375, 0.4969, 0.3571], ["F", "8f", 0.1543, 0.1707, 0.874], ["F", "8f", 0.1777, 0.1877, 0.3494]], "relaxed_in": "r²SCAN+U (U = 2.3 eV on Co)", "before_relaxation": {"source": "a calculated one from the Alexandria database", "space_group": "P-31c", "cell": {"a": 5.385, "c": 9.844}, "sites": [["Cu", "2c", "1/3", "2/3", 0.25], ["Hg", "2b", 0, 0, 0], ["Co", "2d", "2/3", "1/3", 0.25], ["F", "12i", 0.0008, 0.3566, 0.1395]]}}, "values": {"formation_energy_eV_per_atom": -1.916, "energy_above_hull_meV_per_atom": 34, "band_gap_eV": 1.55, "gap_is_direct": false, "least_direct_gap_eV": 1.56, "density_g_per_cm3": 5.99, "volume_Å3_per_atom": 13.45, "magnetic_order": "antiferromagnetic", "kind_of_order_is_decided_in_this_method": false, "net_moment_μB_per_formula_unit": 0.0, "formation_energy_with_spin_orbit_eV_per_atom": -1.909, "band_gap_with_spin_orbit_eV": 1.54, "dimensions_of_bonding": 3, "is_polar": false, "nearest_neighbours_Å": {"Cu–F": 1.91, "Co–F": 2.02, "Hg–F": 2.15}, "neighbours": {"Cu": "6 F (2 at 1.91, 2 at 1.92 and 2 at 2.29 Å) [CuF₆ octahedron, uneven bonds, angles 79 to 98°]", "Hg": "6 F (2 at 2.15, 2 at 2.42 and 2 at 2.45 Å, the nearest two 180° apart)", "Co": "6 F (2 at 2.02, 2 at 2.05 and 2 at 2.06 Å) [CoF₆ octahedron, angles 77 to 97°]", "F1": "1 Cu at 1.92 Å, 1 Co at 2.05 Å (Cu–F–Co 100°) and 1 Hg at 2.42 Å", "F2": "1 Co at 2.02 Å, 1 Hg at 2.15 Å and 1 Cu at 2.29 Å", "F3": "1 Cu at 1.91 Å, 1 Co at 2.06 Å (Cu–F–Co 104°) and 1 Hg at 2.45 Å"}, "shortest_distances_of_other_pairs_Å": {"Cu–Co": 3.03, "Hg–Co": 3.79, "Cu–Hg": 3.88}, "lowest_mixture_of_other_formulas": [{"formula": "CuHgF4", "space_group": "I4/mcm", "share_of_atoms": 0.667, "formation_energy_eV_per_atom": -1.743, "structure_is_by_analogy": true}, {"formula": "CoF2", "space_group": "P4_2/mnm", "share_of_atoms": 0.333, "formation_energy_eV_per_atom": -2.363, "structure_is_from": "the Materials Project"}], "energy_above_that_mixture_meV_per_atom": 34}, "notes_on_the_results": {"notes": ["The crystal's relaxation began in space group P-31c with 18 atoms in the primitive cell, and didn't keep that symmetry.", "Through its 6 F, Cu shares edges with 3 Co, and corners with 6 Hg. Through its 6 F, Hg shares corners with 6 Cu and 6 Co. Through its 6 F, Co shares edges with 3 Cu, and corners with 6 Hg.", "The formation energy is relative to fcc Cu, solid Hg, Co's fitted energy and F₂'s fitted energy.", "The magnetic order is undecided, since the lowest states are too close to rank with confidence.", "Occupations of the d shells' natural orbitals, out of 1 for each spin, with U = 2.3 eV on Co: Co, majority 1.00 × 4, 0.99 and minority 1.00, 0.99, 0.09 × 2, 0.03.", "The electrons with a U may settle in several states, and this is the lowest that a search found in this cell.", "The crystal has moments on Cu, which has no U, and in our tests on such compounds the gap in r²SCAN+U was typically a third of HSE06's."]}, "run_times": {"relaxation_and_ground_state": ["The learned potential PET-OMat, first guess at the structure, which DFT may not use (18 atoms): 7 s on 4 vCPUs (AMD EPYC).", "r²SCAN+U single point, 5 runs (18 atoms): from 12 s (75 k-points, spin-polarised, light settings) to 28 s (48 k-points, spin-polarised) on 4 vCPUs (Intel Xeon), summing to 91 s.", "r²SCAN+U single point, 50 runs: from 9 s (18 atoms, 150 k-points, spin-polarised, light settings) to 3.0 min (36 atoms, 96 k-points, spin-polarised, light settings) on 16 vCPUs (Intel Xeon), summing to 36 min.", "r²SCAN+U search for the lowest filling of the orbitals, 2 runs (18 atoms, 12 k-points, spin-polarised, light settings): 2.3 to 7.6 min each on 4 vCPUs (Intel Xeon).", "r²SCAN+U search for the lowest filling of the orbitals (36 atoms, 8 k-points, spin-polarised, light settings): 24 s on 16 vCPUs (Intel Xeon).", "r²SCAN+U relaxation, 11 runs (spin-polarised): from 27 s (18 atoms, 196 k-points, 7 steps) to 7.9 min (36 atoms, 112 k-points, 6 steps) on 16 vCPUs (Intel Xeon), summing to 26 min.", "r²SCAN+U single point, 4 runs (spin-polarised, light settings): from 37 s (18 atoms, 150 k-points) to 60 s (36 atoms, 75 k-points) on 16 vCPUs (Intel Xeon), summing to 3.0 min.", "r²SCAN+U single point with band energies, 3 runs (36 atoms, spin-polarised): from 20 s (16 k-points, bands at 13 k-points) to 2.1 min (112 k-points, bands at 69 k-points) on 16 vCPUs (Intel Xeon), summing to 3.9 min.", "r²SCAN+U+SOC single point with band energies (36 atoms, 16 k-points, bands at 13 k-points): 97 s on 16 vCPUs (Intel Xeon).", "Together these used 20 vCPU-hours."]}}